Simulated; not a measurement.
{"formula": "C10H10Cl4CuN2S", "space_group": "P-1", "property": "orbital make-up of the electronic states", "method": {"name": "r²SCAN+rVV10, with Löwdin's projections of the states", "program": "our DFT code", "known_error": "In our tests on 61 crystals, our DFT code and VASP agreed within 0.05 eV on a centre and 1 point on a share nine times in ten, but another choice of orbitals often changes a share by 10 to 60% of itself, and typically moves a centre by 0.1 eV, or by 0.3 for an early metal's d and 0.7 for a metal's p."}, "notes": ["Our DFT code projects the states on free atoms' orbitals, made orthogonal by Löwdin's method, and our own script averages over energy, so counts and shares are approximate.", "A shell's centre is the mean energy of the middle 80% of its filled states, over all its element's atoms, and its marks are the means around their 10% and 90% points. Its count includes its share of the bonds, so a formally empty shell has one too.", "Energies are from the valence-band top, and states are counted down to −12 eV. A shell may have gaps between its marks, so its centre is a mean and needn't be a level. Weight in a distant band can pull a mark far out, and the centre too.", "The shares of the highest filled and the lowest empty state are means over any states that are degenerate with them. Those within 0.3 eV can differ, since a flatter band nearby can outweigh that state.", "The rest of the states lies in shells that aren't named, such as most elements' outer s, or in no orbital, as between the atoms. Most metals' empty p shells aren't projected on, so their neighbours' counts and shares take in part of that weight.", "The remaining notes are on the crystal's structure and ground state.", "r²SCAN binds monovalent Cu in halides too weakly against divalent Cu and the metal, by 0.3 to 0.5 eV for each Cu atom in our tests against measurement. So it makes the real CuCl, CuBr and CuI unstable, and halides with less Cu too stable.", "Without a U, the gap in r²SCAN+rVV10 of a compound with moments on an open d shell can be several times too narrow.", "r²SCAN+rVV10 can choose the wrong magnetic order, or give one to a crystal that really has none."], "caution": "Some of these results are doubtful; see the notes after them.", "structure": {"cell": {"a": 8.053, "b": 9.167, "c": 9.452, "alpha": 91.68, "beta": 94.28, "gamma": 99.61}, "sites": [["N", "2i", 0.1698, 0.4093, 0.3349], ["N", "2i", 0.3044, 0.042, 0.6843], ["H", "2i", 0.0035, 0.4079, 0.1575], ["H", "2i", 0.0769, 0.4236, 0.3997], ["H", "2i", 0.132, 0.9335, 0.8139], ["H", "2i", 0.2146, 0.357, -0.0085], ["H", "2i", 0.2438, 0.9822, 0.5961], ["H", "2i", 0.2688, 0.0759, 0.0312], ["H", "2i", 0.3379, 0.4082, 0.5088], ["H", "2i", 0.3668, 0.6903, 0.2328], ["H", "2i", 0.4297, 0.6432, 0.6418], ["H", "2i", 0.4816, 0.1526, 0.5604], ["Cu", "2i", 0.0695, 0.7966, 0.3083], ["C", "2i", 0.1305, 0.3951, 0.1943], ["C", "2i", 0.2427, 0.018, 0.8111], ["C", "2i", 0.2495, 0.3671, 0.1047], ["C", "2i", 0.3199, 0.0994, 0.9299], ["C", "2i", 0.3237, 0.3984, 0.394], ["C", "2i", 0.4094, 0.3505, 0.1631], ["C", "2i", 0.4418, 0.1427, 0.6671], ["C", "2i", 0.4475, 0.3699, 0.31], ["C", "2i", 0.4608, 0.2078, 0.9151], ["C", "2i", 0.4769, 0.7719, 0.2183], ["S", "2i", 0.4277, 0.6867, 0.9384], ["Cl", "2i", 0.1003, 0.7972, 0.0753], ["Cl", "2i", 0.1563, 0.3862, 0.7124], ["Cl", "2i", 0.1831, 0.0353, 0.3509], ["Cl", "2i", 0.1762, 0.724, 0.5195]], "relaxed_in": "r²SCAN+rVV10", "starting_structure": "a measured one from the Crystallography Open Database"}, "values": {"filled_shells": {"N 2p": {"electrons_per_atom": 3.1, "centre_eV": -7.05, "lower_mark_eV": -10.6, "upper_mark_eV": -3.2}, "H 1s": {"electrons_per_atom": 0.6, "centre_eV": -6.76, "lower_mark_eV": -10.2, "upper_mark_eV": -4.5}, "Cu 3d": {"electrons_per_atom": 9.3, "centre_eV": -1.95, "lower_mark_eV": -3.6, "upper_mark_eV": -0.4}, "C 2p": {"electrons_per_atom": 2.6, "centre_eV": -5.58, "lower_mark_eV": -9.4, "upper_mark_eV": -2.1}, "S 3p": {"electrons_per_atom": 3.7, "centre_eV": -3.34, "lower_mark_eV": -7.2, "upper_mark_eV": -0.8}, "Cl 3p": {"electrons_per_atom": 5.6, "centre_eV": -1.69, "lower_mark_eV": -3.5, "upper_mark_eV": -0.5}}, "shares_within_0.3_eV_of_the_valence_band_top_percent": {"Cl 3p": 67, "Cu 3d": 29, "C 2p": 2, "S 3p": 1, "the rest": 2}, "shares_within_0.3_eV_of_the_conduction_band_bottom_percent": {"Cu 3d": 51, "Cl 3p": 44, "C 2p": 1, "the rest": 3}, "shares_of_the_highest_filled_state_percent": {"Cl 3p": 71, "Cu 3d": 25, "C 2p": 2, "the rest": 2}, "shares_of_the_lowest_empty_state_percent": {"Cu 3d": 51, "Cl 3p": 43, "C 2p": 1, "the rest": 4}}, "ground_state": {"method": "r²SCAN+rVV10", "program": "our DFT code", "energy_above_hull_meV_per_atom": 201, "magnetic_order": "antiferromagnetic"}, "notes_on_the_results": {"notes": ["What a shell has below the lowest energy that is counted, as in the 2s bands of N, O and F, is left out, so its count can be short. That limit may run through a band here, so the marks and centres of N 2p and H 1s may depend on it.", "The remaining notes are on the crystal's structure and ground state.", "Its volume ends 6% smaller than in the measured structure from which it began. The calculation leaves out thermal and zero-point expansion."]}, "run_times": {"this_property": ["Our DFT code, r²SCAN+rVV10 single point with density of states (56 atoms, 36 k-points, 252-point k-mesh for the density of states, spin-polarised): 23 min on 16 vCPUs (Intel Xeon)."]}}